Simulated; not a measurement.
{"formula": "Cs2CdSiSe4", "space_group": "Fddd", "property": "relaxed structure and formation energy", "method": {"name": "r²SCAN+rVV10", "program": "dft"}, "notes": ["A learned potential took the relaxation's first steps, and DFT finished it. No distortion of lower symmetry was looked for, except any that an order of spins or orbitals brings, so the crystal may be unstable against one.", "The hull is built from a list of measured and predicted phases of these elements, in the same method. Most of those were relaxed by a learned potential and then loosely by DFT, which in a few left the potential's cell as it was.", "The formation energy is relative to bcc Cs, hcp Cd, diamond Si and trigonal Se.", "Our list of phases has no other structure of this formula, so none was compared.", "The gap in r²SCAN+rVV10 is typically 20 to 30% too narrow, by our tests."], "values": {"formation_energy_eV_per_atom": -1.045, "energy_above_hull_meV_per_atom": 27, "cohesive_energy_eV_per_atom": 3.36, "band_gap_eV": 2.75, "gap_is_direct": false, "least_direct_gap_eV": 2.85, "density_g_per_cm3": 4.34, "volume_Å3_per_atom": 34.5, "magnetic_order": "none", "dimensions_of_bonding": 3, "is_polar": false, "nearest_neighbours_Å": {"Si–Se": 2.29, "Cd–Se": 2.63, "Cs–Se": 3.65}, "neighbours": {"Cs": "8 Se at 3.65 to 4.08 Å [2 more Se at 4.77 Å]", "Cd": "4 Se at 2.63 Å [CdSe₄ tetrahedron, angles 90 to 120°]", "Si": "4 Se at 2.29 Å [SiSe₄ tetrahedron]", "Se": "1 Si at 2.29 Å, 1 Cd at 2.63 Å (Si–Se–Cd 80°) and 4 Cs at 3.65 to 4.08 Å"}, "shortest_distances_of_other_pairs_Å": {"Cd–Si": 3.19}, "lowest_mixture_of_other_formulas": [{"formula": "Cs2SiSe3", "space_group": "C2/m", "share_of_atoms": 0.75, "formation_energy_eV_per_atom": -1.188, "structure_is_by_analogy": true}, {"formula": "CdSe", "space_group": "P6_3mc", "share_of_atoms": 0.25, "formation_energy_eV_per_atom": -0.726, "structure_is_from": "the Materials Project"}], "energy_above_that_mixture_meV_per_atom": 27}, "structure": {"origin_choice": 2, "cell": {"a": 6.383, "b": 13.709, "c": 25.235}, "sites": [["Cs", "16g", 0.125, 0.125, 0.3028], ["Cd", "8a", 0.125, 0.125, 0.125], ["Si", "8b", 0.125, 0.125, 0.625], ["Se", "32h", 0.0841, 0.2793, 0.8224]], "relaxed_in": "r²SCAN+rVV10", "before_relaxation": {"source": "a calculated one from the Alexandria database", "space_group": "Fddd", "origin_choice": 2, "cell": {"a": 6.476, "b": 14.511, "c": 25.818}, "sites": [["Cs", "16g", 0.125, 0.125, 0.3049], ["Cd", "8a", 0.125, 0.125, 0.125], ["Si", "8b", 0.125, 0.125, 0.625], ["Se", "32h", 0.0826, 0.2824, 0.8237]]}}, "notes_on_the_results": {"notes": ["Through its 4 Se, Cd shares edges with 2 Si. Through its 4 Se, Si shares edges with 2 Cd. That count leaves out Cs.", "No moments survive from a start with parallel spins.", "The band gap is indirect, from a point near k = (0.56, 0, 0) to Γ. The least direct gap lies at Γ. Here k is in the reciprocal axes of the conventional cell."], "on_the_method": {"known_error": "On compounds with a large volume per atom in our tests, it missed measured formation enthalpies by 0.06 eV per atom and volumes by 1.7% on average. Its competing phases and elements may have used any of our builds. Put on one zero, their energies agreed within 0.13 meV per atom in nine of ten, but about one magnetic run in fifty ended in another state."}}, "run_times": {"relaxation_and_ground_state": ["The learned potential PET-MAD, first guess at the structure, which DFT may not use (16 atoms): 11 s on 4 vCPUs (Intel Xeon).", "r²SCAN+rVV10 single point (16 atoms, 20 k-points, spin-polarised): 38 s on 4 vCPUs (Intel Xeon).", "r²SCAN+rVV10 single point (16 atoms, 80 k-points): 11 s on 16 vCPUs (Intel Xeon).", "r²SCAN+rVV10 relaxation (16 atoms, 20 k-points, 7 steps): 21 s on 16 vCPUs (Intel Xeon).", "r²SCAN+rVV10 single point with band energies, 2 runs (16 atoms, 20 k-points): 17 s (bands at 32 k-points) and 21 s (bands at 14 k-points) on 16 vCPUs (Intel Xeon).", "Together these used 22 vCPU-minutes."]}}